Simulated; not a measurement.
{"formula": "YMg4Co", "space_group": "Pmma", "property": "plasma frequency and Fermi velocity", "method": {"name": "r²SCAN", "program": "The DFT code and BoltzTraP2 26.3.1", "known_error": "In our tests on 28 metals, its plasma frequencies missed the measured ones by 13% in the median and were mostly too high, most of all in the magnets Fe and FeSn, at 1.7 and 2.6 times the measured."}, "notes": ["BoltzTraP2 interpolated the bands from 2376 irreducible k-points. The sums over the Fermi surface are at 300 K, without spin–orbit coupling. The plasma frequency is Drude's, unscreened. All electrons are taken to have one mean free path λ, which isn't calculated. Correlations that make electrons heavier are left out.", "These are the figures of the magnetic order that is given, and can change much with that order.", "The remaining notes are on the crystal's structure and ground state.", "r²SCAN puts the magnetic metals Cr, Fe and Co too low in energy beside many of their compounds, so one that has been made can seem unstable, most of all where that element is among its competing phases.", "r²SCAN can give a metal moments that are too large, or that the real one lacks, and can choose the wrong order."], "values": {"plasma_frequency_eV": 3.15, "rms_fermi_velocity_1e5_m_per_s": 4.51, "resistivity_times_mean_free_path_1e-16_ohm_m2": 24.1, "lowest_plasma_frequency_eV": 2.2, "highest_plasma_frequency_eV": 3.83, "resistivity_times_mean_free_path_along_best_axis_1e-16_ohm_m2": 17.0, "resistivity_times_mean_free_path_along_worst_axis_1e-16_ohm_m2": 42.4, "spin_polarisation_of_current_percent": 47}, "structure": {"cell": {"a": 8.693, "b": 4.063, "c": 7.363}, "sites": [["Y", "2e", 0.25, 0, 0.4101], ["Mg", "2a", 0, 0, 0], ["Mg", "2f", 0.25, 0.5, 0.0458], ["Mg", "4j", 0.0624, 0.5, 0.6947], ["Co", "2e", 0.25, 0, 0.7874]], "relaxed_in": "r²SCAN", "starting_structure": "a guess, made by putting other elements into a known structure and scaling its cell"}, "ground_state": {"method": "r²SCAN", "program": "dft", "energy_above_hull_meV_per_atom": 89, "magnetic_order": "ferromagnetic"}, "notes_on_the_results": {"notes": ["The plasma frequency is 3.83 eV along b, 3.21 along a and 2.20 along c, with a root mean square of 3.15.", "The resistivity times λ is 17.0 × 10⁻¹⁶ Ω m² along b, 23.8 along a and 42.4 along c, with a harmonic mean of 24.1.", "The mean plasma frequency is 2.71 eV for the majority spin and 1.62 eV for the minority spin, which add in squares. In these sums the two spins have 0.26 and 0.14 states per eV and atom, with root-mean-square velocities of 4.82 and 3.89 × 10⁵ m/s. With one relaxation time, the current's spin polarisation is 47%, in favour of the majority spin."]}, "run_times": {"this_property": ["r²SCAN single point with band energies, 12 runs (12 atoms, 360 k-points, spin-polarised): from 30 s (bands at 65 k-points) to 63 s (bands at 792 k-points) on 16 vCPUs (AMD EPYC), summing to 9.3 min.", "BoltzTraP2, band interpolation and Boltzmann transport, 5 runs (12 atoms, 13 bands): from 4 s (65 irreducible k-points) to 37 s (2,376 irreducible k-points) on 4 vCPUs (AMD EPYC), summing to 63 s.", "Together these used 2.5 vCPU-hours."]}}